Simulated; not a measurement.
{"formula": "FeVO4", "space_group": "Imma", "property": "band gap", "method": {"name": "HSE06, without phonons or spin–orbit coupling", "program": "dft", "known_error": "In our tests on 44 magnetic insulators of 3d metals, HSE06 missed the measured gap, mostly an edge of absorption, by 0.7 eV on average, and was usually too wide."}, "notes": ["HSE06's band edges were sought on its k-mesh, at points where the ground state's bands lie at or near their edges, and where its own levels pointed to a narrower gap. So a place that symmetry doesn't fix is usually taken from those bands, and is only rough.", "Excitations within a partly filled d shell can absorb light far below this gap.", "Coordinates of k are in the reciprocal axes of the conventional cell.", "The remaining notes are on the crystal's structure and ground state.", "r²SCAN+U can choose the wrong magnetic order, or give one to a crystal that really has none."], "caution": "The crystal's structure or ground state is in some doubt; see the notes after the results.", "values": {"band_gap_eV": 2.71, "gap_type": "indirect", "valence_top_at": "near k = (0, 0.22, 0)", "conduction_bottom_at": "zone-boundary point k = (0, 0, 1)", "least_direct_gap_eV": 3.09, "least_direct_gap_at": "Γ", "sizes_of_the_largest_moments_within_atomic_spheres_μB": {"Fe": 4.04}}, "measured": ["Measured on FeVO4 (phase I, P-1): band gap 2.1 eV.", "Measured on FeVO4 (P-1): optical gap 2.1 eV.", "Measured on FeVO4 (P-1): ordered moment 4.51 μB (for Fe, the largest of three sites, along the ellipse's major axis, at 2 K, by neutron diffraction)."], "structure": {"cell": {"a": 6.064, "b": 6.099, "c": 6.791}, "sites": [["Fe", "4c", 0.25, 0.25, 0.25], ["V", "4e", 0, 0.25, 0.7016], ["O", "8h", 0, 0.0393, 0.2278], ["O", "8i", 0.2208, 0.25, 0.5519]], "relaxed_in": "r²SCAN+U (U = 2.5 eV on Fe and 1 eV on V)", "starting_structure": "a calculated one from the Alexandria database"}, "ground_state": {"method": "r²SCAN+U", "program": "dft", "energy_above_hull_meV_per_atom": 38, "band_gap_eV": 1.77, "magnetic_order": "antiferromagnetic"}, "notes_on_the_results": {"notes": ["The remaining notes are on the crystal's structure and ground state.", "Another structure of this formula, a measured one (COD 1525160) in space group P-1, lies 38 meV per atom below the crystal."]}, "run_times": {"this_property": ["HSE06 single point with band energies (12 atoms, 4×4×4 k-mesh, bands at 1 k-point, spin-polarised): 46 s on 16 vCPUs (Intel Xeon)."]}}